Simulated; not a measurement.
{"formula": "CaMg6Ga2", "space_group": "P4/mmm", "property": "relaxed structure and formation energy", "method": {"name": "r²SCAN", "program": "dft", "known_error": "On alloys and other crystals with few anions or none in our tests, it missed measured formation enthalpies by 0.05 eV per atom and volumes by 1.5% on average. Its competing phases and elements may have used any of our builds. Put on one zero, their energies agreed within 0.13 meV per atom in nine of ten, but about one magnetic run in fifty ended in another state."}, "notes": ["A learned potential took the relaxation's first steps, and DFT finished it. No distortion of lower symmetry was looked for, except any that an order of spins or orbitals brings, so the crystal may be unstable against one.", "The hull is built from a list of measured and predicted phases of these elements, in the same method. Most of those were relaxed by a learned potential and then loosely by DFT, which in a few left the potential's cell as it was.", "The states at the Fermi level are averaged over about 0.1 eV.", "A label such as Mg1 counts that element's sites, in the structure's order.", "The formation energy is relative to fcc Ca, hcp Mg and α-Ga.", "Our list of phases has no other structure of this formula, so none was compared."], "structure": {"cell": {"a": 4.454, "c": 10.294}, "sites": [["Ca", "1a", 0, 0, 0], ["Mg", "1b", 0, 0, 0.5], ["Mg", "1d", 0.5, 0.5, 0.5], ["Mg", "4i", 0, 0.5, 0.2772], ["Ga", "2h", 0.5, 0.5, 0.1189]], "relaxed_in": "r²SCAN", "before_relaxation": {"source": "a calculated one from the Alexandria database", "space_group": "P4/mmm", "cell": {"a": 4.473, "c": 10.357}, "sites": [["Ca", "1a", 0, 0, 0], ["Mg", "1b", 0, 0, 0.5], ["Mg", "1d", 0.5, 0.5, 0.5], ["Mg", "4i", 0, 0.5, 0.2785], ["Ga", "2h", 0.5, 0.5, 0.119]]}}, "values": {"formation_energy_eV_per_atom": -0.193, "energy_above_hull_meV_per_atom": 8, "cohesive_energy_eV_per_atom": 2.2, "band_gap_eV": 0.0, "states_at_fermi_level_per_eV_per_atom": 0.33, "unenhanced_sommerfeld_coefficient_mJ_per_K2_per_mol_of_atoms": 0.77, "density_g_per_cm3": 2.65, "volume_Å3_per_atom": 22.69, "magnetic_order": "none", "dimensions_of_bonding": 3, "is_polar": false, "nearest_neighbours_Å": {"Ga–Ga": 2.45, "Mg–Ga": 2.76, "Mg–Mg": 3.15, "Ca–Ga": 3.38}, "neighbours": {"Ca": "8 Ga at 3.38 Å and 8 Mg at 3.62 Å", "Mg1": "12 Mg (4 at 3.15 and 8 at 3.20 Å) [cuboctahedron]", "Mg2": "12 Mg (4 at 3.15 and 8 at 3.20 Å) [cuboctahedron]", "Mg3": "2 Ga at 2.76 Å (108° apart), 8 Mg (4 at 3.15 and 4 at 3.20 Å) and 2 Ca at 3.62 Å [cuboctahedron]", "Ga": "1 Ga at 2.45 Å, 4 Mg at 2.76 Å and 4 Ca at 3.38 Å"}, "lowest_mixture_of_other_formulas": [{"formula": "CaMg2Ga2", "space_group": "I4/mmm", "share_of_atoms": 0.556, "formation_energy_eV_per_atom": -0.363, "structure_is_from": "Alexandria"}, {"formula": "Mg", "share_of_atoms": 0.444}], "energy_above_that_mixture_meV_per_atom": 8}, "notes_on_the_results": {"notes": ["The relaxed crystal is itself among the listed phases, one from Alexandria.", "No moments survive from a start with parallel spins."]}, "run_times": {"relaxation_and_ground_state": ["The learned potential PET-MAD, first guess at the structure, which DFT may not use (9 atoms): 12 s on 4 vCPUs (AMD EPYC).", "r²SCAN single point, 4 runs (9 atoms): from 6 s (192 k-points, light settings) to 21 s (75 k-points, spin-polarised) on 4 vCPUs, summing to 54 s.", "r²SCAN relaxation, 2 runs (9 atoms, 6 steps): 14 s (196 k-points) and 22 s (432 k-points) on 4 vCPUs (AMD EPYC).", "r²SCAN single point with band energies (9 atoms, 256 k-points, bands at 115 k-points): 33 s on 4 vCPUs (Intel Xeon Platinum 8488C).", "Together these used 9.0 vCPU-minutes."]}}